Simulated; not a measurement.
{"formula": "Gd3CuAl3Ge2", "space_group": "P-62m", "property": "Mössbauer parameters", "of": {"nucleus": "155Gd"}, "method": {"name": "r²SCAN", "program": "dft", "known_error": "In our tests its isomer shifts missed 17 measured ones by 0.02 mm/s on average, of a range of 0.7."}, "notes": ["The parameters are for atoms at rest. Velocities are for the γ ray of 86.5 keV. The coupling is eQVzz, for the ground level's tabulated quadrupole moment Q of +1270 mb (Stone, IAEA, INDC(NDS)-0833, 2021).", "The isomer shift is against a source in SmPd₃, from the density at the nucleus by a straight line that is fitted to the measured shifts of 17 sites. Thirteen of those sites are in closely related silicides, and none is in an oxide. In our tests on three metals, Vzz was 0.4 to 1.6 times the measured one.", "Spin–orbit coupling is left out, which can move the gradients at and beside Gd. In our tests it moved some heavy elements' by next to nothing, and Bi's in Bi₂Se₃ by over half.", "The gradients are those of the magnetic state, whose order, uneven filling of the orbitals or slight distortion can give a site a gradient or an asymmetry that the structure's symmetry forbids.", "A range runs over a site's atoms, which the magnetic state makes differ.", "The remaining notes are on the crystal's structure and ground state.", "r²SCAN can choose the wrong magnetic order in a metal."], "caution": "The crystal's structure or ground state is in some doubt; see the notes after the results.", "structure": {"cell": {"a": 7.044, "c": 4.197}, "sites": [["Gd", "3f", 0.4031, 0, 0], ["Cu", "1a", 0, 0, 0], ["Al", "3g", 0.771, 0, 0.5], ["Ge", "2d", "1/3", "2/3", 0.5]], "relaxed_in": "r²SCAN", "starting_structure": "a calculated one from the Open Quantum Materials Database"}, "values": {"sites": {"Gd": {"isomer_shift_mm_per_s": 0.46, "quadrupole_coupling_mm_per_s": {"from": 2.12, "to": 2.38}, "Vzz_1e21_V_per_m2": {"from": 4.81, "to": 5.42}, "asymmetry": {"from": 0.23, "to": 0.35}, "Vzz_axis": "at right angles to c (towards a neighbouring Cu)"}}}, "ground_state": {"method": "r²SCAN", "program": "dft", "energy_above_hull_meV_per_atom": 0, "magnetic_order": "antiferromagnetic"}, "notes_on_the_results": {"notes": ["No hyperfine field is given, since in our tests at Eu and Gd its contact part was 3 to 8 times the whole measured field.", "The remaining notes are on the crystal's structure and ground state.", "In its magnetic order, a distortion strains the crystal by up to 0.3% and shifts atoms by up to 0.01 Å, which is averaged out in the structure that is given."]}, "run_times": {"this_property": ["r²SCAN single point with electric field gradients, 2 runs (18 atoms, spin-polarised): 2.1 min (240 k-points) and 2.4 min (528 k-points) on 16 vCPUs."]}}